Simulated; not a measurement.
{"material": "Ru(0001) on Ga₂O₃(010) (β-gallia structure)", "family": "metal films on oxides and halides", "design": {"metal": "Ru(0001)", "substrate": "Ga2O3(010)"}, "interface": "Ru(0001) on Ga₂O₃(010) (β-gallia structure)", "metal_structure": "hcp", "model": "A clean film on a clean face, at 0 K. It is strained to a common cell with at least six of its atoms to a layer, and never to a smaller one or a multiple of that, even where the two lattices match, so it usually meets the face at many different sites. The work of adhesion is the work to part them, or twice the metal's surface energy if that is less. The contact angle follows from it by the Young–Dupré equation.", "method": "r²SCAN+rVV10 with PAW at 450 eV, in the DFT code. The learned potential PET-MAD searched for the face's reconstruction and the film's placing, and DFT relaxed the lowest that it found, with the ceramic's lower half held and the film's outer layers rigid. There is no dipole correction. Each material's crystal and surface energy, and an insulator's band edges, were calculated once beforehand, and aren't among this design's timed runs.", "check_against_measurements": {"summary": "The work of adhesion was compared with published wetting, mostly read at second hand (Harding 1970, Ogino 1973, Li 1992, Gladkikh 2015, and others). Nearly all is of liquid drops, whose works were divided by 0.78, the median ratio of the liquids' measured tensions to the calculated surface energies. On 46 pairs, changes were 0.73 J/m² off, against 0.84 for predicting none, but changes of substrate alone were no better than predicting none, and Fe, Co and Ni on silica came out about 1 J/m² too low. So the least change is supported only for a change of metal. A single contact angle, fitted to all pairs, does better, at 0.60. Pairs that reacted in the laboratory were left out, though some are allowed here, such as Ti on MgO. The angle was not scored, and the height and the barrier are unchecked. Three pairs that were found later, on Y₂O₃ and BaTiO₃, were missed by 0.4 to 0.6 J/m², and leave those figures nearly as they are. Only 16 of the listed crystals were compared, so the rest are unchecked, as are films of Sb, Bi and compounds.", "properties": {"work of adhesion": {"bar": "missed, with an error in a change of 0.73 J/m² where at most 0.45 was allowed, and 73% of signs right where 80% were needed", "least_change_taken_as_resolved": "0.8 J/m²"}}, "failed": {"a work of adhesion's change between two substrates": "an error in a change of 0.68 J/m², against a bar of 0.45 and 0.60 for predicting no change"}}, "caution": "Some of these results are doubtful; see the notes after them.", "work_of_adhesion_J_per_m2": 2.35, "work_to_part_J_per_m2": 2.35, "work_to_part_before_sides_relax_J_per_m2": 4.28, "work_to_part_by_PET_MAD_J_per_m2": 1.74, "given_back_as_sides_relax_J_per_m2": {"film": 0.18, "ceramic": 1.75}, "contact_angle_degrees": 106, "metal_surface_energy_J_per_m2": 3.24, "ceramic_surface_energy_mean_of_both_faces_J_per_m2": 2.01, "first_layer_above_highest_ceramic_atom_angstrom": 1.48, "first_layer_to_nearest_ceramic_atom": {"Ru–Ga": {"least_angstrom": 2.37, "mean_angstrom": 2.75, "film_atoms": 21, "film_atoms_near_the_least": 12, "near_means_within_angstrom": 0.35}, "Ru–O": {"least_angstrom": 2.06, "mean_angstrom": 2.38, "film_atoms": 21, "film_atoms_near_the_least": 15, "near_means_within_angstrom": 0.35}}, "in_the_top_angstrom_of_a_cell_of_the_bare_face": "6 O and 4 Ga", "area_angstrom2": 137.4, "film_principal_strains": [0.0597, -0.0188], "angle_as_laid_between_film_shortest_in_plane_bond_and_face_shortest_repeat_degrees": 24.5, "k_mesh": [2, 2, 1], "electron_barrier_with_HSE06_edges_eV": 1.12, "ceramic_HSE06_gap_on_its_mesh_eV": 4.26, "barrier_range_over_the_middle_atoms_eV": 0.87, "barrier_definition": "The bulk's HSE06 conduction edge, lined up on the electrostatic potential at the slab's middle atoms, less the slab's r²SCAN+rVV10 Fermi level. The range is the span of those atoms' line-ups. That span is between single sites of a thin, relaxed slab, and isn't the mean's error. In 173 test designs the innermost atoms alone moved the mean by at most about 0.25 eV.", "bulk_HSE06_and_r2SCAN_edges_seconds_on_16_CPUs": 66, "crystals": ["Ga₂O₃ is indexed in C2/m, with a = 12.210 Å, b = 3.032 Å, c = 5.794 Å, β = 103.8°, as DFT relaxed it."], "structure_relaxed_by_PET_MAD": {"cell_angstrom": [[2.736, -11.261, 0.0], [10.834, 5.63, 0.0], [0.0, 0.0, 27.11]], "elements": ["Ga", "Ga", "Ga", "Ga", "Ga", "Ga", "Ga", "Ga", "O", "O", "O", "O", "O", "O", "O", "O", "O", "O", "O", "O", "Ga", "Ga", "Ga", "Ga", "Ga", "Ga", "Ga", "Ga", "O", "O", "O", "O", "O", "O", "O", "O", "O", "O", "O", "O", "Ga", "Ga", "Ga", "Ga", "Ga", "Ga", "Ga", "Ga", "O", "O", "O", "O", "O", "O", "O", "O", "O", "O", "O", "O", "Ga", "Ga", "Ga", "Ga", "Ga", "Ga", "Ga", "Ga", "O", "O", "O", "O", "O", "O", "O", "O", "O", "O", "O", "O", "Ga", "Ga", "Ga", "Ga", "Ga", "Ga", "Ga", "Ga", "O", "O", "O", "O", "O", "O", "O", "O", "O", "O", "O", "O", "Ga", "Ga", "Ga", "Ga", "Ga", "Ga", "Ga", "Ga", "O", "O", "O", "O", "O", "O", "O", "O", "O", "O", "O", "O", "Ru", "Ru", "Ru", "Ru", "Ru", "Ru", "Ru", "Ru", "Ru", "Ru", "Ru", "Ru", "Ru", "Ru", "Ru", "Ru", "Ru", "Ru", "Ru", "Ru", "Ru", "Ru", "Ru", "Ru", "Ru", "Ru", "Ru", "Ru", "Ru", "Ru", "Ru", "Ru", "Ru", "Ru", "Ru", "Ru", "Ru", "Ru", "Ru", "Ru", "Ru", "Ru", "Ru", "Ru", "Ru", "Ru", "Ru", "Ru", "Ru", "Ru", "Ru", "Ru", "Ru", "Ru", "Ru", "Ru", "Ru", "Ru", "Ru", "Ru", "Ru", "Ru", "Ru", "Ru", "Ru", "Ru", "Ru", "Ru", "Ru", "Ru", "Ru", "Ru", "Ru", "Ru", "Ru", "Ru", "Ru", "Ru", "Ru", "Ru", "Ru", "Ru", "Ru", "Ru"], "positions_angstrom": [[9.238, -6.752, 5.843], [7.87, -1.121, 5.843], [4.335, 1.117, 5.842], [5.703, -4.513, 5.842], [10.122, 0.945, 5.85], [11.49, -4.686, 5.85], [3.448, -6.577, 5.85], [2.08, -0.947, 5.85], [7.379, 3.044, 5.566], [8.747, -2.587, 5.566], [6.191, -8.68, 5.566], [4.823, -3.049, 5.566], [0.398, -1.414, 5.524], [1.766, -7.044, 5.524], [13.173, -4.218, 5.524], [11.805, 1.412, 5.524], [5.248, -6.208, 5.501], [3.88, -0.578, 5.501], [8.324, 0.574, 5.5], [9.692, -5.056, 5.5], [3.334, -9.616, 7.02], [1.966, -3.985, 7.02], [10.237, 3.984, 7.02], [11.605, -1.646, 7.02], [6.022, -7.596, 7.067], [4.654, -1.966, 7.067], [7.549, 1.963, 7.068], [8.917, -3.667, 7.068], [1.956, 0.399, 7.186], [3.324, -5.231, 7.186], [11.614, -6.031, 7.186], [10.246, -0.401, 7.186], [5.694, 1.296, 7.074], [7.062, -4.335, 7.074], [7.877, -6.928, 7.073], [6.509, -1.298, 7.073], [9.555, 2.23, 7.177], [10.923, -3.4, 7.177], [4.016, -7.862, 7.177], [2.648, -2.232, 7.177], [8.856, -6.78, 8.649], [7.489, -1.15, 8.649], [4.714, 1.15, 8.649], [6.082, -4.481, 8.649], [10.05, 0.874, 8.649], [11.418, -4.756, 8.649], [3.52, -6.505, 8.649], [2.152, -0.874, 8.649], [7.359, 3.133, 8.649], [8.727, -2.498, 8.649], [6.211, -8.763, 8.649], [4.843, -3.133, 8.649], [11.145, 4.171, 8.649], [12.513, -1.46, 8.649], [2.425, -9.801, 8.649], [1.057, -4.171, 8.649], [5.509, -6.252, 8.649], [4.141, -0.622, 8.649], [8.061, 0.622, 8.649], [9.429, -5.008, 8.649], [3.475, -9.605, 10.14], [2.122, -3.969, 10.128], [10.086, 3.957, 10.126], [11.49, -1.658, 10.149], [6.02, -7.556, 10.108], [4.666, -1.916, 10.112], [7.522, 1.917, 10.117], [8.921, -3.681, 10.129], [2.005, 0.326, 10.177], [3.36, -5.314, 10.18], [11.576, -5.953, 10.182], [10.213, -0.337, 10.194], [5.689, 1.289, 10.229], [7.078, -4.268, 10.178], [7.869, -6.968, 10.187], [6.521, -1.331, 10.217], [9.509, 2.184, 10.187], [10.912, -3.426, 10.188], [4.033, -7.833, 10.178], [2.664, -2.192, 10.164], [8.891, -6.746, 11.735], [7.455, -1.127, 11.812], [4.644, 1.107, 11.786], [6.055, -4.502, 11.707], [10.087, 0.864, 11.702], [11.408, -4.761, 11.703], [3.552, -6.499, 11.725], [2.141, -0.912, 11.677], [7.218, 3.038, 11.648], [8.695, -2.463, 11.709], [6.244, -8.75, 11.627], [4.875, -3.123, 11.61], [11.126, 4.262, 11.625], [12.553, -1.427, 11.66], [2.466, -9.87, 11.692], [1.051, -4.226, 11.614], [5.525, -6.269, 11.658], [4.193, -0.687, 11.7], [8.095, 0.62, 11.811], [9.369, -4.956, 11.647], [3.472, -9.752, 13.208], [1.9, -4.119, 13.224], [10.194, 4.206, 13.191], [11.716, -1.715, 13.258], [6.076, -7.562, 13.051], [4.496, -2.046, 13.074], [7.789, 2.051, 13.119], [8.871, -3.718, 13.081], [2.226, 0.363, 13.153], [3.457, -5.127, 13.14], [11.262, -6.201, 13.064], [10.415, -0.291, 13.335], [5.252, 1.394, 13.541], [6.96, -4.221, 13.253], [7.849, -6.874, 13.226], [6.522, -1.267, 13.429], [9.674, 2.365, 13.076], [11.05, -3.482, 13.135], [4.052, -7.847, 13.211], [2.495, -2.314, 13.077], [10.119, -13.291, 15.281], [7.263, -13.525, 15.467], [14.009, -10.726, 15.181], [11.303, -10.893, 15.347], [8.519, -11.228, 14.985], [16.316, -5.738, 15.217], [15.341, -8.119, 15.181], [12.509, -8.561, 15.261], [9.648, -8.723, 15.346], [6.971, -9.1, 15.24], [13.621, -5.989, 15.325], [10.834, -6.329, 15.154], [7.969, -6.632, 15.258], [15.91, -1.326, 15.284], [14.712, -3.598, 15.53], [11.84, -3.876, 15.208], [9.094, -4.193, 15.434], [9.032, -15.708, 15.201], [17.122, -10.442, 15.237], [13.122, -1.519, 15.316], [12.849, -13.035, 15.386], [11.415, -12.473, 17.39], [8.728, -12.712, 17.382], [15.495, -9.766, 17.241], [12.698, -10.054, 17.354], [9.757, -10.323, 17.324], [6.997, -10.629, 17.296], [16.548, -7.338, 17.353], [13.826, -7.65, 17.307], [11.028, -7.889, 17.294], [8.078, -8.162, 17.362], [15.003, -5.219, 17.401], [12.059, -5.475, 17.292], [9.334, -5.828, 17.345], [6.436, -6.009, 17.279], [16.26, -2.801, 17.364], [13.155, -3.08, 17.377], [10.474, -3.337, 17.372], [10.277, -14.884, 17.34], [7.53, -15.185, 17.352], [14.459, -0.66, 17.397], [14.385, -12.158, 17.323], [10.155, -13.326, 19.482], [7.315, -13.594, 19.482], [14.152, -10.644, 19.482], [11.312, -10.913, 19.482], [8.472, -11.181, 19.482], [16.466, -5.818, 19.482], [15.309, -8.232, 19.482], [12.469, -8.5, 19.482], [9.629, -8.768, 19.482], [6.789, -9.036, 19.482], [13.626, -6.087, 19.482], [10.786, -6.355, 19.482], [7.946, -6.623, 19.482], [15.94, -1.261, 19.482], [14.783, -3.674, 19.482], [11.942, -3.942, 19.482], [9.102, -4.21, 19.482], [8.998, -15.739, 19.482], [16.992, -10.376, 19.482], [13.1, -1.529, 19.482], [12.995, -13.058, 19.482], [11.487, -12.432, 21.61], [8.647, -12.7, 21.61], [15.484, -9.751, 21.61], [12.644, -10.019, 21.61], [9.804, -10.287, 21.61], [6.964, -10.555, 21.61], [16.641, -7.338, 21.61], [13.801, -7.606, 21.61], [10.961, -7.874, 21.61], [8.121, -8.142, 21.61], [14.958, -5.193, 21.61], [12.118, -5.461, 21.61], [9.278, -5.729, 21.61], [6.438, -5.997, 21.61], [16.115, -2.78, 21.61], [13.275, -3.048, 21.61], [10.435, -3.316, 21.61], [10.33, -14.845, 21.61], [7.49, -15.113, 21.61], [14.432, -0.635, 21.61], [14.328, -12.164, 21.61]]}, "structure_relaxed_by_DFT": {"cell_angstrom": [[2.736, -11.261, 0.0], [10.834, 5.63, 0.0], [0.0, 0.0, 27.11]], "elements": ["Ga", "Ga", "Ga", "Ga", "Ga", "Ga", "Ga", "Ga", "O", "O", "O", "O", "O", "O", "O", "O", "O", "O", "O", "O", "Ga", "Ga", "Ga", "Ga", "Ga", "Ga", "Ga", "Ga", "O", "O", "O", "O", "O", "O", "O", "O", "O", "O", "O", "O", "Ga", "Ga", "Ga", "Ga", "Ga", "Ga", "Ga", "Ga", "O", "O", "O", "O", "O", "O", "O", "O", "O", "O", "O", "O", "Ga", "Ga", "Ga", "Ga", "Ga", "Ga", "Ga", "Ga", "O", "O", "O", "O", "O", "O", "O", "O", "O", "O", "O", "O", "Ga", "Ga", "Ga", "Ga", "Ga", "Ga", "Ga", "Ga", "O", "O", "O", "O", "O", "O", "O", "O", "O", "O", "O", "O", "Ga", "Ga", "Ga", "Ga", "Ga", "Ga", "Ga", "Ga", "O", "O", "O", "O", "O", "O", "O", "O", "O", "O", "O", "O", "Ru", "Ru", "Ru", "Ru", "Ru", "Ru", "Ru", "Ru", "Ru", "Ru", "Ru", "Ru", "Ru", "Ru", "Ru", "Ru", "Ru", "Ru", "Ru", "Ru", "Ru", "Ru", "Ru", "Ru", "Ru", "Ru", "Ru", "Ru", "Ru", "Ru", "Ru", "Ru", "Ru", "Ru", "Ru", "Ru", "Ru", "Ru", "Ru", "Ru", "Ru", "Ru", "Ru", "Ru", "Ru", "Ru", "Ru", "Ru", "Ru", "Ru", "Ru", "Ru", "Ru", "Ru", "Ru", "Ru", "Ru", "Ru", "Ru", "Ru", "Ru", "Ru", "Ru", "Ru", "Ru", "Ru", "Ru", "Ru", "Ru", "Ru", "Ru", "Ru", "Ru", "Ru", "Ru", "Ru", "Ru", "Ru", "Ru", "Ru", "Ru", "Ru", "Ru", "Ru"], "positions_angstrom": [[9.238, -6.752, 5.843], [7.87, -1.121, 5.843], [4.335, 1.117, 5.842], [5.703, -4.513, 5.842], [10.122, 0.945, 5.85], [11.49, -4.686, 5.85], [3.448, -6.577, 5.85], [2.08, -0.947, 5.85], [7.379, 3.044, 5.566], [8.747, -2.587, 5.566], [6.191, -8.68, 5.566], [4.823, -3.049, 5.566], [0.398, -1.414, 5.524], [1.766, -7.044, 5.524], [13.173, -4.218, 5.524], [11.805, 1.412, 5.524], [5.248, -6.208, 5.501], [3.88, -0.578, 5.501], [8.324, 0.574, 5.5], [9.692, -5.056, 5.5], [3.334, -9.616, 7.02], [1.966, -3.985, 7.02], [10.237, 3.984, 7.02], [11.605, -1.646, 7.02], [6.022, -7.596, 7.067], [4.654, -1.966, 7.067], [7.549, 1.963, 7.068], [8.917, -3.667, 7.068], [1.956, 0.399, 7.186], [3.324, -5.231, 7.186], [11.614, -6.031, 7.186], [10.246, -0.401, 7.186], [5.694, 1.296, 7.074], [7.062, -4.335, 7.074], [7.877, -6.928, 7.073], [6.509, -1.298, 7.073], [9.555, 2.23, 7.177], [10.923, -3.4, 7.177], [4.016, -7.862, 7.177], [2.648, -2.232, 7.177], [8.856, -6.78, 8.649], [7.489, -1.15, 8.649], [4.714, 1.15, 8.649], [6.082, -4.481, 8.649], [10.05, 0.874, 8.649], [11.418, -4.756, 8.649], [3.52, -6.505, 8.649], [2.152, -0.874, 8.649], [7.359, 3.133, 8.649], [8.727, -2.498, 8.649], [6.211, -8.763, 8.649], [4.843, -3.133, 8.649], [11.145, 4.171, 8.649], [12.513, -1.46, 8.649], [2.425, -9.801, 8.649], [1.057, -4.171, 8.649], [5.509, -6.252, 8.649], [4.141, -0.622, 8.649], [8.061, 0.622, 8.649], [9.429, -5.008, 8.649], [3.476, -9.599, 10.162], [2.103, -3.957, 10.129], [10.057, 3.954, 10.11], [11.503, -1.653, 10.162], [6.035, -7.565, 10.134], [4.68, -1.916, 10.107], [7.506, 1.886, 10.117], [8.924, -3.667, 10.138], [2.012, 0.335, 10.155], [3.368, -5.279, 10.123], [11.563, -5.943, 10.166], [10.222, -0.345, 10.176], [5.643, 1.297, 10.242], [7.074, -4.276, 10.171], [7.879, -6.956, 10.191], [6.53, -1.338, 10.208], [9.529, 2.175, 10.136], [10.936, -3.416, 10.165], [4.031, -7.817, 10.183], [2.641, -2.192, 10.12], [9.009, -6.703, 11.695], [7.486, -1.104, 11.791], [4.528, 1.057, 11.79], [6.037, -4.515, 11.693], [10.068, 0.872, 11.681], [11.399, -4.729, 11.704], [3.551, -6.405, 11.652], [2.136, -0.968, 11.621], [7.284, 3.064, 11.571], [8.712, -2.446, 11.672], [6.228, -8.71, 11.668], [4.822, -3.18, 11.535], [11.104, 4.265, 11.588], [12.611, -1.424, 11.642], [2.477, -9.875, 11.696], [1.044, -4.278, 11.59], [5.499, -6.301, 11.698], [4.209, -0.757, 11.642], [8.087, 0.654, 11.722], [9.38, -4.896, 11.614], [3.33, -10.322, 13.256], [1.874, -4.168, 13.218], [10.12, 4.179, 13.154], [11.762, -1.69, 13.244], [6.27, -7.496, 13.098], [4.356, -2.17, 13.03], [7.767, 2.083, 13.076], [8.807, -3.688, 13.078], [2.34, 0.332, 13.03], [3.469, -5.111, 13.06], [11.198, -6.208, 12.995], [10.395, -0.317, 13.308], [5.198, 1.282, 13.513], [6.918, -4.193, 13.223], [7.993, -6.82, 13.184], [6.851, -1.136, 13.519], [9.678, 2.337, 13.03], [11.158, -3.453, 13.131], [3.8, -7.799, 13.762], [2.406, -2.363, 13.001], [10.19, -13.346, 15.278], [7.356, -13.574, 15.383], [14.055, -10.772, 15.15], [11.371, -10.954, 15.302], [8.613, -11.241, 14.988], [16.419, -5.823, 15.186], [15.409, -8.169, 15.203], [12.545, -8.598, 15.253], [9.713, -8.782, 15.334], [7.026, -9.143, 15.205], [13.665, -6.088, 15.288], [10.856, -6.348, 15.175], [8.067, -6.668, 15.247], [15.909, -1.368, 15.215], [14.802, -3.619, 15.364], [11.871, -3.929, 15.208], [9.172, -4.236, 15.395], [9.082, -15.74, 15.213], [17.186, -10.436, 15.197], [13.292, -1.586, 15.238], [12.922, -13.101, 15.341], [11.511, -12.506, 17.335], [8.755, -12.755, 17.341], [15.55, -9.82, 17.222], [12.73, -10.098, 17.303], [9.844, -10.361, 17.284], [7.037, -10.64, 17.278], [16.684, -7.378, 17.305], [13.873, -7.687, 17.282], [11.052, -7.932, 17.285], [8.162, -8.212, 17.321], [15.038, -5.256, 17.319], [12.167, -5.516, 17.274], [9.37, -5.841, 17.321], [6.502, -6.057, 17.277], [16.252, -2.839, 17.305], [13.288, -3.11, 17.304], [10.514, -3.379, 17.328], [10.378, -14.923, 17.312], [7.577, -15.196, 17.302], [14.505, -0.676, 17.341], [14.415, -12.204, 17.287], [10.212, -13.37, 19.392], [7.372, -13.638, 19.392], [14.209, -10.688, 19.392], [11.369, -10.956, 19.392], [8.529, -11.225, 19.392], [16.523, -5.862, 19.392], [15.366, -8.275, 19.392], [12.526, -8.543, 19.392], [9.686, -8.812, 19.392], [6.846, -9.08, 19.392], [13.683, -6.13, 19.392], [10.843, -6.398, 19.392], [8.003, -6.667, 19.392], [15.997, -1.304, 19.392], [14.84, -3.717, 19.392], [12.0, -3.986, 19.392], [9.16, -4.254, 19.392], [9.055, -15.782, 19.392], [17.05, -10.42, 19.392], [13.157, -1.572, 19.392], [13.052, -13.101, 19.392], [11.544, -12.476, 21.52], [8.704, -12.744, 21.52], [15.542, -9.795, 21.52], [12.702, -10.063, 21.52], [9.861, -10.331, 21.52], [7.021, -10.599, 21.52], [16.698, -7.382, 21.52], [13.858, -7.65, 21.52], [11.018, -7.918, 21.52], [8.178, -8.186, 21.52], [15.015, -5.237, 21.52], [12.175, -5.505, 21.52], [9.335, -5.773, 21.52], [6.495, -6.041, 21.52], [16.172, -2.824, 21.52], [13.332, -3.092, 21.52], [10.492, -3.36, 21.52], [10.388, -14.889, 21.52], [7.548, -15.157, 21.52], [14.489, -0.679, 21.52], [14.385, -12.208, 21.52]]}, "notes_on_the_results": {"warnings": ["This interface has reacted: the film has pulled 1 O out of place, breaking each one's shortest bond to the ceramic. So these works are not those of an intact interface.", "The ceramic's top, from which the height is taken, is at its highest O, and 0.47 Å above the bare face's. Of the atoms in its outer 1 Å, 3 of 12 O have risen by 0.24 to 0.47 Å, 8 of 8 Ga have risen by 0.10 to 0.30 Å and 6 of 12 O have sunk by 0.15 to 0.29 Å. The rest have kept their heights within 0.1 Å."]}, "run_times": ["search of a film's placings with PET-MAD (204 atoms): 330 s on 16 vCPUs (AMD EPYC).", "r²SCAN+rVV10 relaxation of a slab, 6 runs (84 to 204 atoms): 72 to 2,330 s each on 16 vCPUs (AMD EPYC).", "r²SCAN+rVV10 levels of a slab (204 atoms): 139 s on 16 vCPUs (AMD EPYC)."]}